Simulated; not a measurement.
{"formula": "BaCu2SnS4", "space_group": "P3_121", "property": "orbital make-up of the electronic states", "method": {"name": "r²SCAN, with Löwdin's projections of the states", "program": "our DFT code", "known_error": "In our tests on 61 crystals, our DFT code and VASP agreed within 0.05 eV on a centre and 1 point on a share nine times in ten, but another choice of orbitals often changes a share by 10 to 60% of itself, and typically moves a centre by 0.1 eV, or by 0.3 for an early metal's d and 0.7 for a metal's p."}, "notes": ["Our DFT code projects the states on free atoms' orbitals, made orthogonal by Löwdin's method, and our own script averages over energy, so counts and shares are approximate.", "A shell's centre is the mean energy of the middle 80% of its filled states, over all its element's atoms, and its marks are the means around their 10% and 90% points. Its count includes its share of the bonds, so a formally empty shell has one too.", "Energies are from the valence-band top, and states are counted down to −12 eV, or −17 for Ba 5p, Sn 5s, Sn 5p and S 3p. A shell may have gaps between its marks, so its centre is a mean and needn't be a level. Weight in a distant band can pull a mark far out, and the centre too.", "The shares of the highest filled and the lowest empty state are means over any states that are degenerate with them. Those within 0.3 eV can differ, since a flatter band nearby can outweigh that state.", "The empty d shell of Ba is projected on for the shares, and not for the counts.", "The d shell of Ba is wide enough to take in part of the neighbours' states, so its weight in the filled states can be too high.", "These states are calculated without spin–orbit coupling, which would split Ba 5p and Sn 5p.", "The remaining notes are on the crystal's structure and ground state.", "r²SCAN puts Cu's and Ag's filled d levels too high, so such a compound's gap is typically 0.6 to 1.1 eV too narrow, and can close."], "caution": "Some of these results are doubtful; see the notes after them.", "structure": {"cell": {"a": 6.389, "c": 15.718}, "sites": [["Ba", "3a", 0.4261, 0, "1/3"], ["Cu", "6c", 0.0635, 0.4321, 0.4214], ["Sn", "3b", 0.2945, 0, "5/6"], ["S", "6c", 0.0601, 0.5582, 0.0469], ["S", "6c", 0.1124, 0.7653, 0.502]], "relaxed_in": "r²SCAN", "starting_structure": "a calculated one from the Materials Project"}, "values": {"filled_shells": {"Ba 5p": {"electrons_per_atom": 6.0, "centre_eV": -12.93, "lower_mark_eV": -14.0, "upper_mark_eV": -12.4}, "Cu 3d": {"electrons_per_atom": 9.8, "centre_eV": -1.79, "lower_mark_eV": -3.7, "upper_mark_eV": -0.7}, "Sn 5s": {"electrons_per_atom": 1.2, "centre_eV": -9.03, "lower_mark_eV": -14.5, "upper_mark_eV": -4.6}, "Sn 5p": {"electrons_per_atom": 2.0, "centre_eV": null, "lower_mark_eV": null, "upper_mark_eV": -2.1}, "S 3p": {"electrons_per_atom": 4.9, "centre_eV": -3.56, "lower_mark_eV": -5.9, "upper_mark_eV": -1.0}}, "shares_within_0.3_eV_of_the_valence_band_top_percent": {"Cu 3d": 50, "S 3p": 45, "Sn 5p": 1, "Ba 5d": 1, "the rest": 4}, "shares_within_0.3_eV_of_the_conduction_band_bottom_percent": {"S 3p": 33, "Sn 5s": 20, "Cu 3d": 4, "Ba 5d": 1, "the rest": 43}, "shares_of_the_highest_filled_state_percent": {"S 3p": 48, "Cu 3d": 48, "Ba 5d": 1, "the rest": 3}, "shares_of_the_lowest_empty_state_percent": {"S 3p": 24, "Sn 5s": 20, "Cu 3d": 1, "Ba 5d": 1, "the rest": 54}}, "ground_state": {"method": "r²SCAN", "program": "our DFT code", "energy_above_hull_meV_per_atom": 0, "magnetic_order": "none"}, "notes_on_the_results": {"notes": ["Part of Sn 5p lies far down, among the s bands, which pull its lower mark down to −13.7 eV, and can pull its centre too, which comes out at −6.56 eV, so neither is given as a value.", "The highest energy at which Ba 5p holds most of the states is −12.30 eV, and the next band begins 4.30 eV above that.", "The rest of the states lies in shells that aren't named, such as most elements' outer s, or in no orbital, as between the atoms. At the conduction-band bottom it is so large that the named shells are a poor description. Most metals' empty p shells aren't projected on, so their neighbours' counts and shares take in part of that weight."]}, "run_times": {"this_property": ["Our DFT code, r²SCAN single point with density of states, 2 runs (24 atoms, 108 k-points, 400-point k-mesh for the density of states): 93 to 97 s each on 16 vCPUs (AMD EPYC).", "Of these, the runs added for the analysis of the shells (methods run: r²SCAN) used 26 vCPU-minutes.", "Of these, the runs added for the analysis of the band edges (methods run: r²SCAN) used 25 vCPU-minutes.", "A calculation may also rest on runs that weren't added for it."]}}